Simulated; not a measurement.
{"formula": "Li2GaAlSi2O8·2H2O", "space_group": "P2_1", "property": "spin–orbit splittings at the band edges", "method": {"name": "r²SCAN with spin–orbit coupling", "program": "dft", "known_error": "In our tests on 11 semiconductors with no atom heavier than tellurium, r²SCAN's split-off energies were typically 5% under the measured ones (in Carrier and Wei, arXiv:cond-mat/0403409), while its gaps are usually too narrow, and its spin splittings have had only one test against measurement (Sakano et al., arXiv:1205.3005)."}, "notes": ["The bands, and so the gap, were made self-consistent with spin–orbit coupling, with no atom moved.", "Coordinates of k are in the reciprocal axes of the conventional cell.", "The remaining notes are on the crystal's structure and ground state.", "The gap in r²SCAN is typically 20 to 30% too narrow, by our tests."], "values": {"r²SCAN_gap_without_the_coupling_eV": 5.22, "r²SCAN_gap_with_the_coupling_eV": 5.22, "valence_top_at": "near k = (0.5, 0.42, 0)", "conduction_bottom_at": "Γ", "valence_spin_splitting_meV": 2, "conduction_spin_splitting_meV": 0, "conduction_spin_splitting_coefficient_α_eV_Å": "under 0.05"}, "structure": {"cell": {"a": 8.148, "b": 4.983, "c": 10.566, "beta": 90.06}, "sites": [["Li", "2a", 0.1787, 0, 0.3085], ["Li", "2a", 0.314, 0.9974, 0.8114], ["Ga", "2a", 0.4161, 0.4942, 0.6531], ["Al", "2a", 0.0833, 0.4909, 0.1543], ["H", "2a", 0.0453, 0.878, 0.5163], ["H", "2a", 0.1675, 0.1278, 0.5191], ["H", "2a", 0.3309, 0.1165, 0.028], ["H", "2a", 0.454, 0.8705, 0.0194], ["Si", "2a", 0.1254, 0.4897, 0.8579], ["Si", "2a", 0.3704, 0.4915, 0.3549], ["O", "2a", 0.0425, 0.8315, 0.1832], ["O", "2a", 0.0764, 0.0442, 0.4743], ["O", "2a", 0.1017, 0.8083, 0.8282], ["O", "2a", 0.1642, 0.4297, 0.0051], ["O", "2a", 0.2234, 0.3737, 0.2671], ["O", "2a", 0.2771, 0.371, 0.7751], ["O", "2a", 0.3259, 0.4169, 0.5003], ["O", "2a", 0.3873, 0.813, 0.33], ["O", "2a", 0.4177, 0.0348, 0.9783], ["O", "2a", 0.455, 0.8507, 0.6838]], "relaxed_in": "r²SCAN", "starting_structure": "a calculated one from the Materials Project"}, "ground_state": {"method": "r²SCAN", "program": "dft", "energy_above_hull_meV_per_atom": 8, "magnetic_order": "none"}, "notes_on_the_results": {"notes": ["Without the coupling, neither edge is a threefold level that lies clear of the other bands, so no split-off energy is given.", "Spins at the valence edge: the band's two branches lie 1.6 meV apart. The edge lies 0.105 Å⁻¹ from the zone-boundary point k = (0.5, 0.5, 0), where time reversal makes them meet, and 5.9 meV higher than the band there. That is more than the splitting, so the edge has been moved by something else, and no linear coefficient describes it.", "Spins at the conduction edge: the band's two branches lie within 1 meV of each other. Near Γ they have no splitting that is linear in k, or one with a coefficient under 0.05 eV Å."]}, "run_times": {"this_property": ["r²SCAN+SOC single point with band energies (40 atoms, 24 k-points, with a search for the band edges over many further k-points): 3.0 min on 16 vCPUs (Intel Xeon)."]}}